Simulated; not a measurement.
{"formula": "AgNiTe4", "space_group": "P2/m", "property": "relaxed structure and formation energy", "method": {"name": "r²SCAN+rVV10", "program": "dft"}, "notes": ["A learned potential took the relaxation's first steps, and DFT finished it. No distortion of lower symmetry was looked for, except any that an order of spins or orbitals brings, so the crystal may be unstable against one.", "The values with spin–orbit coupling rest on a further run, with no atom moved. All the others leave it out.", "The hull is built from a list of measured and predicted phases of these elements, in the same method. Most of those were relaxed by a learned potential and then loosely by DFT, which in a few left the potential's cell as it was.", "In our tests the cohesive energies of 22 transition metals missed by 0.4 eV per atom on average, and a compound carries its elements' errors in proportion.", "The states at the Fermi level are averaged over about 0.1 eV.", "A label such as Te1 counts that element's sites, in the structure's order.", "The formation energy is relative to fcc Ag, ferromagnetic fcc Ni and trigonal Te.", "Our list of phases has no other structure of this formula, so none was compared."], "values": {"formation_energy_eV_per_atom": -0.098, "energy_above_hull_meV_per_atom": 45, "cohesive_energy_eV_per_atom": 3.11, "band_gap_eV": 0.0, "states_at_fermi_level_per_eV_per_atom": 0.49, "unenhanced_sommerfeld_coefficient_mJ_per_K2_per_mol_of_atoms": 1.17, "density_g_per_cm3": 7.62, "volume_Å3_per_atom": 24.6, "magnetic_order": "none", "formation_energy_with_spin_orbit_eV_per_atom": -0.098, "band_gap_with_spin_orbit_eV": 0.0, "states_at_fermi_level_with_spin_orbit_per_eV_per_atom": 0.51, "dimensions_of_bonding": 3, "is_polar": false, "nearest_neighbours_Å": {"Ni–Te": 2.57, "Ag–Te": 2.81}, "neighbours": {"Ag": "6 Te (4 at 2.81 and 2 at 2.98 Å) [AgTe₆ octahedron, angles 77 to 103°]", "Ni": "6 Te (2 at 2.57 and 4 at 2.62 Å) [NiTe₆ octahedron, angles 81 to 99°]", "Te1": "2 Ni at 2.62 Å (99° apart), 1 Te at 2.97 Å and 1 Ag at 2.98 Å", "Te2": "1 Ni at 2.57 Å and 2 Ag at 2.81 Å"}, "shortest_distances_of_other_pairs_Å": {"Ag–Ag": 3.98, "Ni–Ni": 3.98}, "lowest_mixture_of_other_formulas": [{"formula": "NiTe2", "space_group": "P-3m1", "share_of_atoms": 0.5, "formation_energy_eV_per_atom": -0.245, "structure_is_from": "the Materials Project"}, {"formula": "Ag2Te", "space_group": "P2_1/c", "share_of_atoms": 0.25, "formation_energy_eV_per_atom": -0.081, "structure_is_from": "the Materials Project"}, {"formula": "Te", "share_of_atoms": 0.25}], "energy_above_that_mixture_meV_per_atom": 45}, "structure": {"cell": {"a": 5.104, "b": 3.983, "c": 7.264, "beta": 91.77}, "sites": [["Ag", "1a", 0, 0, 0], ["Ni", "1f", 0, 0.5, 0.5], ["Te", "2m", 0.2716, 0, 0.3687], ["Te", "2n", 0.2645, 0.5, 0.807]], "relaxed_in": "r²SCAN+rVV10", "before_relaxation": {"source": "a calculated one from the Alexandria database", "space_group": "P2/m", "cell": {"a": 5.143, "b": 4.014, "c": 7.4, "beta": 91.55}, "sites": [["Ag", "1a", 0, 0, 0], ["Ni", "1f", 0, 0.5, 0.5], ["Te", "2m", 0.2719, 0, 0.3699], ["Te", "2n", 0.2617, 0.5, 0.803]]}}, "notes_on_the_results": {"notes": ["Through its 6 Te, Ag shares edges with 2 Ag and 4 Ni. Through its 6 Te, Ni shares edges with 4 Ag and 2 Ni.", "No lower state came from starting with parallel or opposed spins."], "on_the_method": {"known_error": "On compounds with a large volume per atom in our tests, it missed measured formation enthalpies by 0.06 eV per atom and volumes by 1.7% on average. Its competing phases and elements may have used any of our builds. Put on one zero, their energies agreed within 0.13 meV per atom in nine of ten, but about one magnetic run in fifty ended in another state."}}, "run_times": {"relaxation_and_ground_state": ["The learned potential PET-OMat, first guess at the structure, which DFT may not use (6 atoms): 9 s on 4 vCPUs (AMD EPYC).", "r²SCAN+rVV10 single point, 5 runs (6 atoms): from 10 s (224 k-points, light settings) to 18 s (72 k-points, spin-polarised) on 4 vCPUs (AMD EPYC), summing to 70 s.", "r²SCAN+rVV10 single point, 9 runs: from 7 s (6 atoms, 224 k-points, spin-polarised, light settings) to 15 s (12 atoms, 120 k-points, spin-polarised, light settings) on 16 vCPUs (AMD EPYC), summing to 1.7 min.", "r²SCAN+rVV10 relaxation, 2 runs (6 atoms): 9 s (240 k-points, 5 steps) and 24 s (630 k-points, 6 steps) on 16 vCPUs (AMD EPYC).", "r²SCAN+rVV10 single point with band energies (6 atoms, 320 k-points, bands at 415 k-points): 10 s on 16 vCPUs (AMD EPYC).", "r²SCAN+rVV10 single point with density of states (6 atoms, 128 k-points, 1,024-point k-mesh for the density of states): 9 s on 16 vCPUs (AMD EPYC).", "r²SCAN+rVV10+SOC single point with density of states (6 atoms, 128 k-points, 1,024-point k-mesh for the density of states): 27 s on 16 vCPUs (AMD EPYC).", "Together these used 54 vCPU-minutes."]}}